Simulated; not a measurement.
{"formula": "Ca3Pd7Sb4", "space_group": "C2/m", "property": "orbital make-up of the electronic states", "method": {"name": "r²SCAN, with Löwdin's projections of the states", "program": "our DFT code", "known_error": "In our tests on 61 crystals, our DFT code and VASP agreed within 0.05 eV on a centre and 1 point on a share nine times in ten, but another choice of orbitals often changes a share by 10 to 60% of itself, and typically moves a centre by 0.1 eV, or by 0.3 for an early metal's d and 0.7 for a metal's p."}, "notes": ["Our DFT code projects the states on free atoms' orbitals, made orthogonal by Löwdin's method, and our own script averages over energy, so counts and shares are approximate.", "A shell's centre is the mean energy of the middle 80% of its filled states, over all its element's atoms, and its marks are the means around their 10% and 90% points. Its count includes its share of the bonds, so a formally empty shell has one too.", "Energies are from the Fermi level, and states are counted down to −12 eV, or −17 for Sb 5s and Sb 5p. A shell may have gaps between its marks, so its centre is a mean and needn't be a level. Weight in a distant band can pull a mark far out, and the centre too.", "Densities of states are of both spins, and are converged to about 5%, except beside narrow peaks and in dips. Those at the Fermi level are averaged over about 0.1 eV, so beside a steep edge they take in its tail.", "The rest of the states lies in shells that aren't named, such as most elements' outer s, or in no orbital, as between the atoms. Most metals' empty p shells aren't projected on, so their neighbours' counts and shares take in part of that weight.", "The empty d shell of Ca is projected on for the shares, and not for the counts.", "The d shell of Ca is wide enough to take in part of the neighbours' states, so its weight at the Fermi level can be too high.", "These states are calculated without spin–orbit coupling, which would split Sb 5p."], "structure": {"cell": {"a": 16.534, "b": 4.385, "c": 9.644, "beta": 124.76}, "sites": [["Ca", "2a", 0, 0, 0], ["Ca", "4i", 0.3359, 0, 0.3266], ["Pd", "2c", 0, 0, 0.5], ["Pd", "4i", 0.1329, 0, 0.869], ["Pd", "4i", 0.3009, 0, 0.6424], ["Pd", "4i", 0.4971, 0, 0.2514], ["Sb", "4i", 0.1112, 0, 0.3873], ["Sb", "4i", 0.3207, 0, 0.9446]], "relaxed_in": "r²SCAN", "starting_structure": "a calculated one from the Alexandria database"}, "values": {"filled_shells": {"Pd 4d": {"electrons_per_atom": 9.4, "centre_eV": -3.03, "lower_mark_eV": -4.7, "upper_mark_eV": -1.6}, "Sb 5s": {"electrons_per_atom": 1.6, "centre_eV": -9.94, "lower_mark_eV": -10.8, "upper_mark_eV": -4.3}, "Sb 5p": {"electrons_per_atom": 3.8, "centre_eV": -3.41, "lower_mark_eV": -5.4, "upper_mark_eV": -0.5}}, "states_at_the_fermi_level_per_eV_per_atom": 0.39, "mean_states_per_eV_per_atom_in_ranges_from_the_fermi_level": {"−1.5 to 0 eV": 0.53, "−0.3 to 0 eV": 0.45, "0 to 0.3 eV": 0.46, "0 to 1.5 eV": 0.33}, "shares_at_the_fermi_level_percent": {"Sb 5p": 39, "Pd 4d": 34, "Ca 3d": 13, "Sb 5s": 2, "the rest": 11}, "states_at_the_fermi_level_per_eV_per_atom_of_its_element": {"Ca 3d": 0.24, "Pd 4d": 0.27, "Sb 5s": 0.033, "Sb 5p": 0.54}}, "ground_state": {"method": "r²SCAN", "program": "our DFT code", "energy_above_hull_meV_per_atom": 15, "magnetic_order": "none"}, "notes_on_the_results": {"notes": ["Within 1.5 eV of the Fermi level the density of states, per eV and atom and averaged over about 0.1 eV, is highest (0.69) at the lower end of that range. Within 1.5 eV of the Fermi level it is lowest (0.24) at +1.40 eV."]}, "run_times": {"this_property": ["Our DFT code, r²SCAN single point with density of states, 2 runs (14 atoms, 9×9×9 k-mesh, 17×17×17 k-mesh for the density of states): 4.5 to 5.0 min each on 16 vCPUs (AMD EPYC).", "Of these, the runs added for the analysis of the shells (methods run: r²SCAN) used 71 vCPU-minutes.", "Of these, the runs added for the analysis of the Fermi level (methods run: r²SCAN) used 81 vCPU-minutes.", "A calculation may also rest on runs that weren't added for it."]}}